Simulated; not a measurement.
{"material": "monolayer WSSe (S side down) on ZrSiTe", "family": "contacts to monolayer semiconductors", "design": {"channel": "S-down-WSSe", "contact": "ZrSiTe", "face": null}, "system": "monolayer WSSe (S side down) on ZrSiTe", "channel": "WSSe (S side down)", "contact": "ZrSiTe", "contact_structure": "ZrSiS type", "contact_face": "(001)", "method": "One unstrained sheet on a slab of the contact, relaxed in r²SCAN+rVV10 by our DFT code, with 0.1 eV of Gaussian smearing, from a structure that the learned potential PET-MAD had chosen and relaxed. The free sheet's HSE06 band edges, with spin–orbit shifts from r²SCAN in VASP, are placed by the electrostatic potential at the sheet's innermost atoms. The values are the cells' weighted mean.", "check_against_measurements": {"summary": "Against published spectra of 18 monolayers on clean conductors (such as those of Bruix et al.), hole barriers were 0.20 eV off (root mean square, and 0.64 at worst), and the change from one channel to another 0.13 eV off, while three monolayer transistors' electron barriers (Xing et al. and Liu et al.) were 0.16 to 0.63 eV under the calculated ones. The change from one contact to another is much less sure: in those spectra it was 0.23 eV off, no better than predicting no change (0.20), and in devices, mostly of thicker flakes that were calculated as one sheet, it was 0.34 eV off against 0.42, a gain that rests on one laboratory's series, with only 5 of 14 large calculated changes measured at half their size or more. One more measured contact gave no result, as its relaxation didn't settle. A later comparison, with one spectrum each of MoSSe, WSSe, PtTe₂, phosphorene, arsenene and PbI₂ (such as that of Sakano et al.), was worse: their hole barriers were 0.38 eV off (0.73 for phosphorene), and a change of channel 0.41 eV, against 0.73 for predicting none. Beyond those, only the dichalcogenides of Mo and W, PtSe₂, InSe and GaSe were compared. The other properties, the metallic compounds and most of the other contacts weren't.", "properties": {"electron barrier": {"bar": "missed, with an error of 0.23 eV in a change of contact in spectra, against 0.20 for predicting no change, though it met the bar in devices and, over all the spectra, for a change of channel", "least_change_taken_as_resolved": "0.45 eV"}, "hole barrier": {"bar": "missed, with an error of 0.23 eV in a change of contact in spectra, against 0.20 for predicting no change, though it met the bar in devices and, over all the spectra, for a change of channel", "least_change_taken_as_resolved": "0.45 eV"}}, "failed": {"a barrier's change between two contacts, against spectra": "an error in a change of 0.23 eV, against a bar of 0.40 and 0.20 for predicting no change, though it beat that against devices"}}, "limits": "This is an ideal, clean and static contact to an undoped sheet, unlike a metal that is evaporated straight onto one. The free sheet's edges are moved rigidly, which leaves out the contact's screening of the gap and the mixing of their states. Barriers read from transistors can be far lower. Only pure Fe, Co and Ni have spin, and no charge density wave is looked for, though a contact's free top layer can relax into one. The sheet can shift one thin slab's work function by up to about 0.3 eV.", "notes": ["its edges are moved with the potential at its middle, so once carriers enter a band that lies on one side, the barriers can be off by about 0.3 eV"], "definitions": "The electron barrier is the sheet's conduction edge less the Fermi level, and the hole barrier the Fermi level less its valence edge. The spacing is between the two facing planes of atoms. The work of separation parts the two without letting either relax.", "free_sheet": {"structure": "Janus 2H", "lattice_A": [3.233, 3.233], "ionisation_energy_eV": 5.964, "electron_affinity_eV": 4.034}, "values": {"electron_barrier_eV": 0.934, "hole_barrier_eV": 0.996, "work_function_of_slab_underside_eV": 4.907, "vacuum_level_change_on_adding_sheet_eV": -0.643, "rigid_work_of_separation_J_per_m2": 0.289, "spacing_between_outer_planes_A": 3.498}, "cells": [{"contact_thickness": "1 layer", "contact_strains": [0.0194, -0.0191], "area_A2": 135.78, "weight": 1, "values": {"electron_barrier_eV": 0.934, "hole_barrier_eV": 0.996, "work_function_of_slab_underside_eV": 4.907, "vacuum_level_change_on_adding_sheet_eV": -0.643, "rigid_work_of_separation_J_per_m2": 0.289, "spacing_between_outer_planes_A": 3.498}, "largest_force_eV_per_A": 0.002, "structure_from_learned_potential": {"cell_A": [[-3.233, 11.199, 0.0], [-11.315, -2.8, 0.0], [0.0, 0.0, 27.867]], "symbols": ["W", "S", "Se", "W", "S", "Se", "W", "S", "Se", "W", "S", "Se", "W", "S", "Se", "W", "S", "Se", "W", "S", "Se", "W", "S", "Se", "W", "S", "Se", "W", "S", "Se", "W", "S", "Se", "W", "S", "Se", "W", "S", "Se", "W", "S", "Se", "W", "S", "Se", "Te", "Te", "Te", "Te", "Te", "Te", "Te", "Te", "Te", "Te", "Zr", "Zr", "Zr", "Zr", "Zr", "Zr", "Zr", "Zr", "Zr", "Zr", "Si", "Si", "Si", "Si", "Si", "Si", "Si", "Si", "Si", "Si", "Si", "Si", "Si", "Si", "Si", "Si", "Si", "Si", "Si", "Si", "Zr", "Zr", "Zr", "Zr", "Zr", "Zr", "Zr", "Zr", "Zr", "Zr", "Te", "Te", "Te", "Te", "Te", "Te", "Te", "Te", "Te", "Te"], "positions_A": [[-11.2, -0.036, 19.165], [-11.206, 1.828, 17.638], [-11.192, 1.834, 20.858], [-12.817, 2.764, 19.169], [-12.82, 4.624, 17.642], [-12.809, 4.634, 20.861], [-14.433, 5.564, 19.17], [-14.432, 7.424, 17.642], [-14.427, 7.434, 20.864], [-7.966, -0.033, 19.151], [-7.961, 1.833, 17.621], [-7.966, 1.833, 20.849], [-9.582, 2.767, 19.152], [-9.581, 4.634, 17.62], [-9.581, 4.633, 20.849], [-11.199, 5.566, 19.154], [-11.201, 7.433, 17.624], [-11.195, 7.433, 20.851], [-12.816, 8.365, 19.159], [-12.82, 10.232, 17.631], [-12.81, 10.233, 20.854], [-4.733, -0.031, 19.162], [-4.723, 1.84, 17.639], [-4.736, 1.835, 20.859], [-6.349, 2.768, 19.158], [-6.338, 4.638, 17.635], [-6.353, 4.634, 20.856], [-7.966, 5.568, 19.154], [-7.956, 7.435, 17.628], [-7.969, 7.433, 20.853], [-9.582, 8.367, 19.151], [-9.575, 10.234, 17.624], [-9.585, 10.233, 20.851], [-1.499, -0.034, 19.169], [-1.498, 1.828, 17.64], [-1.497, 1.833, 20.866], [-3.114, 2.768, 19.169], [-3.114, 4.632, 17.638], [-3.116, 4.634, 20.867], [-4.731, 5.569, 19.167], [-4.731, 7.436, 17.639], [-4.735, 7.434, 20.866], [-6.349, 8.369, 19.164], [-6.345, 10.239, 17.64], [-6.352, 10.235, 20.863], [-6.302, 9.232, 14.032], [-4.2, 6.156, 14.043], [-2.102, 3.082, 14.044], [-0.0, 0.007, 14.034], [-9.376, 7.276, 14.042], [-7.277, 4.194, 14.034], [-5.175, 1.111, 14.028], [-12.444, 5.327, 14.027], [-10.34, 2.242, 14.031], [-8.24, -0.841, 14.041], [-6.786, 6.712, 12.652], [-4.686, 3.636, 12.653], [-2.585, 0.558, 12.653], [-3.716, 8.677, 12.653], [-9.858, 4.76, 12.647], [-7.757, 1.674, 12.648], [-5.655, -1.409, 12.649], [-12.93, 2.798, 12.653], [-10.829, -0.279, 12.652], [-11.96, 7.842, 12.65], [-5.251, 7.698, 10.52], [-3.15, 4.619, 10.52], [-1.049, 1.54, 10.52], [-13.496, 6.86, 10.519], [-8.322, 5.739, 10.518], [-6.221, 2.659, 10.519], [-4.12, -0.421, 10.519], [-11.395, 3.78, 10.518], [-9.293, 0.699, 10.518], [-10.424, 8.819, 10.518], [-7.838, 8.256, 10.528], [-5.737, 5.177, 10.53], [-3.636, 2.098, 10.53], [-4.768, 10.218, 10.53], [-10.911, 6.3, 10.527], [-8.809, 3.218, 10.527], [-6.707, 0.137, 10.527], [-2.667, 7.138, 10.53], [-11.881, 1.259, 10.529], [-9.78, -1.82, 10.528], [-6.304, 9.24, 8.401], [-4.203, 6.16, 8.401], [-2.101, 3.08, 8.401], [0.0, 0.0, 8.401], [-9.376, 7.28, 8.401], [-7.274, 4.2, 8.401], [-5.173, 1.12, 8.401], [-12.447, 5.32, 8.401], [-10.346, 2.24, 8.401], [-8.244, -0.84, 8.401], [-6.789, 6.72, 7.0], [-4.688, 3.64, 7.0], [-2.586, 0.56, 7.0], [-3.718, 8.68, 7.0], [-9.861, 4.76, 7.0], [-7.759, 1.68, 7.0], [-5.658, -1.4, 7.0], [-12.932, 2.8, 7.0], [-10.83, -0.28, 7.0], [-11.962, 7.84, 7.0]]}, "structure_after_dft": {"cell_A": [[-3.233, 11.199, 0.0], [-11.315, -2.8, 0.0], [0.0, 0.0, 27.867]], "symbols": ["W", "S", "Se", "W", "S", "Se", "W", "S", "Se", "W", "S", "Se", "W", "S", "Se", "W", "S", "Se", "W", "S", "Se", "W", "S", "Se", "W", "S", "Se", "W", "S", "Se", "W", "S", "Se", "W", "S", "Se", "W", "S", "Se", "W", "S", "Se", "W", "S", "Se", "Te", "Te", "Te", "Te", "Te", "Te", "Te", "Te", "Te", "Te", "Zr", "Zr", "Zr", "Zr", "Zr", "Zr", "Zr", "Zr", "Zr", "Zr", "Si", "Si", "Si", "Si", "Si", "Si", "Si", "Si", "Si", "Si", "Si", "Si", "Si", "Si", "Si", "Si", "Si", "Si", "Si", "Si", "Zr", "Zr", "Zr", "Zr", "Zr", "Zr", "Zr", "Zr", "Zr", "Zr", "Te", "Te", "Te", "Te", "Te", "Te", "Te", "Te", "Te", "Te"], "positions_A": [[-11.197, -0.032, 19.11], [-11.212, 1.83, 17.58], [-11.183, 1.838, 20.803], [-12.814, 2.767, 19.118], [-12.825, 4.626, 17.588], [-12.8, 4.639, 20.81], [-14.428, 5.567, 19.122], [-14.434, 7.425, 17.589], [-14.42, 7.438, 20.814], [-7.962, -0.031, 19.08], [-7.96, 1.838, 17.546], [-7.964, 1.834, 20.779], [-9.58, 2.768, 19.083], [-9.582, 4.637, 17.547], [-9.575, 4.635, 20.78], [-11.196, 5.568, 19.09], [-11.204, 7.436, 17.554], [-11.188, 7.436, 20.785], [-12.813, 8.368, 19.099], [-12.826, 10.233, 17.566], [-12.801, 10.237, 20.794], [-4.729, -0.025, 19.1], [-4.715, 1.846, 17.58], [-4.738, 1.838, 20.802], [-6.344, 2.773, 19.092], [-6.328, 4.645, 17.57], [-6.355, 4.636, 20.794], [-7.96, 5.571, 19.084], [-7.947, 7.443, 17.559], [-7.97, 7.434, 20.787], [-9.577, 8.369, 19.08], [-9.57, 10.24, 17.55], [-9.584, 10.233, 20.782], [-1.494, -0.031, 19.12], [-1.497, 1.83, 17.586], [-1.492, 1.838, 20.817], [-3.109, 2.772, 19.118], [-3.111, 4.637, 17.584], [-3.114, 4.638, 20.817], [-4.726, 5.574, 19.114], [-4.726, 7.443, 17.584], [-4.735, 7.439, 20.815], [-6.344, 8.375, 19.108], [-6.338, 10.246, 17.584], [-6.354, 10.239, 20.81], [-6.301, 9.226, 14.072], [-4.201, 6.153, 14.083], [-2.104, 3.085, 14.083], [-0.004, 0.012, 14.072], [-9.379, 7.279, 14.078], [-7.28, 4.195, 14.069], [-5.174, 1.109, 14.064], [-12.446, 5.33, 14.064], [-10.34, 2.245, 14.068], [-8.24, -0.838, 14.078], [-6.789, 6.714, 12.702], [-4.688, 3.638, 12.703], [-2.586, 0.559, 12.703], [-3.718, 8.679, 12.703], [-9.861, 4.763, 12.7], [-7.759, 1.677, 12.699], [-5.657, -1.406, 12.7], [-12.932, 2.801, 12.702], [-10.831, -0.275, 12.702], [-11.963, 7.846, 12.7], [-5.253, 7.698, 10.567], [-3.152, 4.62, 10.568], [-1.052, 1.541, 10.568], [-13.499, 6.861, 10.567], [-8.326, 5.74, 10.565], [-6.224, 2.659, 10.566], [-4.121, -0.422, 10.566], [-11.396, 3.781, 10.566], [-9.294, 0.7, 10.565], [-10.426, 8.82, 10.565], [-7.839, 8.258, 10.579], [-5.738, 5.178, 10.58], [-3.636, 2.099, 10.581], [-4.769, 10.219, 10.581], [-10.912, 6.301, 10.579], [-8.81, 3.22, 10.578], [-6.708, 0.139, 10.579], [-2.668, 7.14, 10.581], [-11.882, 1.261, 10.58], [-9.781, -1.818, 10.58], [-6.304, 9.24, 8.444], [-4.203, 6.16, 8.444], [-2.101, 3.08, 8.444], [0.0, 0.0, 8.444], [-9.376, 7.28, 8.444], [-7.274, 4.2, 8.444], [-5.173, 1.12, 8.444], [-12.447, 5.32, 8.444], [-10.346, 2.24, 8.444], [-8.244, -0.84, 8.444], [-6.789, 6.72, 7.068], [-4.688, 3.64, 7.068], [-2.586, 0.56, 7.068], [-3.718, 8.68, 7.068], [-9.861, 4.76, 7.068], [-7.759, 1.68, 7.068], [-5.658, -1.4, 7.068], [-12.932, 2.8, 7.068], [-10.83, -0.28, 7.068], [-11.962, 7.84, 7.068]]}}], "notes_on_the_results": {"notes": ["the sheet is polar, so its ionisation energy and affinity are those of the side that faces the contact; on the free sheet's far side the vacuum level differs from that side's by −0.71 eV, in r²SCAN"]}, "run_times": ["starting structure from the learned potential PET-MAD (105 atoms): 32 s on 16 vCPUs (Intel Xeon).", "r²SCAN+rVV10 relaxation in our DFT code (105 atoms): 642 s on 60 vCPUs (Intel Xeon).", "r²SCAN+rVV10 single point in our DFT code (105 atoms): 161 s on 60 vCPUs (Intel Xeon).", "r²SCAN+rVV10 single points on the whole and its two parts in our DFT code (105 atoms): 146 s on 60 vCPUs (AMD EPYC)."]}